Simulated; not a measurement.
{"formula": "Ca4AgO5", "space_group": "I4/m", "property": "lattice thermal conductivity", "of": {"temperature_K": 300}, "method": {"name": "harmonic phonons by finite displacements in r²SCAN", "program": "Our DFT code for the forces and phonopy 4.13 for the interpolation, with our own scripts for the force constants and sums", "known_error": "In our tests of r²SCAN, 11 of 136 crystals with a measured structure had an imaginary mode, and in 7 crystals whose lowest mode was at 20i to 73i cm⁻¹, VASP's lay within 9 cm⁻¹ of it."}, "notes": ["The electrons are smeared by 0.15 eV, which weakens any anomaly that comes from the Fermi surface.", "The k-points can move a metal's low modes far: in our tests a denser mesh raised one by half in one metal, and made a large imaginary one real in another.", "The spectrum is that of this magnetic state, and weak moments that the real metal lacks could hide an instability.", "Wavevectors q are in the reciprocal axes of the conventional cell.", "The remaining notes are on the crystal's structure and ground state.", "Without a U, r²SCAN can turn an insulating oxide or halide with moments into a metal.", "r²SCAN can give a metal moments that are too large, or that the real one lacks, and can choose the wrong order."], "caution": "Some of these results are doubtful; see the notes after them.", "structure": {"cell": {"a": 7.579, "c": 4.702}, "sites": [["Ag", "2a", 0, 0, 0], ["Ca", "8h", 0.2004, 0.3957, 0], ["O", "2b", 0, 0, 0.5], ["O", "8h", 0.1032, 0.6921, 0]], "relaxed_in": "r²SCAN", "starting_structure": "a calculated one from the Alexandria database"}, "values": {"conductivity_W_per_m_K": null}, "ground_state": {"method": "r²SCAN", "program": "our DFT code", "energy_above_hull_meV_per_atom": 41, "magnetic_order": "ferromagnetic", "kind_of_order_is_decided_in_this_method": false}, "notes_on_the_results": {"notes": ["No conductivity was calculated, since the Boltzmann equation needs every phonon to be real.", "The imaginary modes weren't calculated again with more k-points, although too few can make one where the bands are steep.", "There are imaginary modes at 1 of the 4 wavevectors that were calculated. The lowest calculated mode is 237i cm⁻¹ at q = (1/2, 0, 1/2). It has 96% of its kinetic energy on O, and moves the atoms mostly along c. O moves furthest. So in r²SCAN the crystal would distort at 0 K, but that functional can invent such a mode in a magnetic metal. In our test it gave a stable ferromagnet (hcp Co) a mode of about 250i cm⁻¹ in two codes, where PBEsol has a real one at 266 cm⁻¹.", "The remaining notes are on the crystal's structure and ground state.", "The magnetic order is undecided, since the lowest states are too close to rank with confidence."]}, "run_times": {"this_property": ["Our DFT code, r²SCAN single point, 46 runs (spin-polarised): from 30 s (10 atoms, 504 k-points) to 86 s (20 atoms, 252 k-points) on 16 vCPUs (AMD EPYC), summing to 48 min.", "phonopy, phonon spectrum and thermal properties from given force constants (10 atoms): 2 s on 4 vCPUs (AMD EPYC).", "phonopy, phonon density of states from given force constants (10 atoms): 2 s on 4 vCPUs (AMD EPYC).", "Together these used 13 vCPU-hours."]}}